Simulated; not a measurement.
{"series": "A free film of HfO2 with faces that come from the fluorite cube's {111}, 5 layers of cations thick, at its crystal's own lattice, with 1 × (O added as a peroxide) on each face of the cell", "what_changes": "the phase and its face", "about": "These values are gathered from the members' own records, and the series may have further members that aren't given here. A pair of members is compared in the methods that have both. The methods disagree on it if two put it in opposite orders, each by more than any stated margin, and it's otherwise too close to tell if one is within that margin. Signs are counted likewise. A percentage is null where the mean size is within the margin. Agreement between methods doesn't show that they're right.", "quantities": [{"quantity": "the mean surface energy of its two faces, against free O2 at 0 K, in J/m²", "methods_and_checks": ["Single points, in VASP unless another code is named, on r²SCAN+rVV10 structures that the learned potential PET-MAD searched, at 0 K with static nuclei. One-shot HSE06 is HSE06's energy and levels on r²SCAN+rVV10's orbitals, without self-consistency. It hasn't been checked against measurements. A search with twice the effort, from another seed, found a lower form, by over 0.02 J/m², in 3 of 34 films with an ending or moved ions that keep their phase. The largest gain was 0.09 J/m², or 8% of their mean surface energy. The records give the forms so found, but a film with no such start may have missed as much."], "members": [{"member": "monoclinic (P2₁/c), (-111)", "r²SCAN+rVV10": 1.57, "r²SCAN": 1.367, "PBEsol": 1.232, "LDA": 1.331, "one-shot HSE06": 1.282}, {"member": "monoclinic (P2₁/c), (111)", "r²SCAN+rVV10": 1.806, "r²SCAN": 1.601, "PBEsol": 1.47, "LDA": 1.608, "one-shot HSE06": 1.519}, {"member": "polar orthorhombic (Pca2₁), (111)", "note": "Its faces have over 11 μC/cm² of uncancelled charge."}, {"member": "tetragonal (P4₂/nmc), (101)", "note": "The bare film that its change counts from is only metastable, 0.09 J/m² over one that has left the phase, in r²SCAN+rVV10.", "r²SCAN+rVV10": 1.491, "r²SCAN": 1.281, "PBEsol": 1.161, "LDA": 1.282, "one-shot HSE06": 1.193}], "agreement": {"margin": 0.02, "all methods": {"on_each_member's_sign": {"agree": 3, "disagree": 0}, "on_each_pair's_order": {"agree": 3, "disagree": 0}}, "r²SCAN against r²SCAN+rVV10": {"on_each_member's_sign": {"agree": 3, "disagree": 0}, "on_each_pair's_order": {"agree": 3, "disagree": 0}, "mean_difference": -0.206, "mean_absolute_difference_as_percent_of_the_mean_size": 12.7, "mean_absolute_difference_in_changes_between_members_as_percent_of_their_mean_size": 2.2}, "PBEsol against r²SCAN+rVV10": {"on_each_member's_sign": {"agree": 3, "disagree": 0}, "on_each_pair's_order": {"agree": 3, "disagree": 0}, "mean_difference": -0.335, "mean_absolute_difference_as_percent_of_the_mean_size": 20.6, "mean_absolute_difference_in_changes_between_members_as_percent_of_their_mean_size": 2.5}, "LDA against r²SCAN+rVV10": {"on_each_member's_sign": {"agree": 3, "disagree": 0}, "on_each_pair's_order": {"agree": 3, "disagree": 0}, "mean_difference": -0.215, "mean_absolute_difference_as_percent_of_the_mean_size": 13.3, "mean_absolute_difference_in_changes_between_members_as_percent_of_their_mean_size": 13.0}, "one-shot HSE06 against r²SCAN+rVV10": {"on_each_member's_sign": {"agree": 3, "disagree": 0}, "on_each_pair's_order": {"agree": 3, "disagree": 0}, "mean_difference": -0.291, "mean_absolute_difference_as_percent_of_the_mean_size": 17.9, "mean_absolute_difference_in_changes_between_members_as_percent_of_their_mean_size": 3.5}}}, {"quantity": "the film's energy over the compound's usual crystal, against free O2 at 0 K, in meV per cation", "methods_and_checks": ["Single points, in VASP unless another code is named, on r²SCAN+rVV10 structures that the learned potential PET-MAD searched, at 0 K with static nuclei. One-shot HSE06 is HSE06's energy and levels on r²SCAN+rVV10's orbitals, without self-consistency. It hasn't been checked against measurements. A search with twice the effort, from another seed, found a lower form, by over 0.02 J/m², in 3 of 34 films with an ending or moved ions that keep their phase. The largest gain was 0.09 J/m², or 8% of their mean surface energy. The records give the forms so found, but a film with no such start may have missed as much."], "members": [{"member": "monoclinic (P2₁/c), (-111)", "r²SCAN+rVV10": 426.8, "r²SCAN": 371.6, "PBEsol": 335.0, "LDA": 361.8, "one-shot HSE06": 348.6}, {"member": "monoclinic (P2₁/c), (111)", "r²SCAN+rVV10": 547.7, "r²SCAN": 485.5, "PBEsol": 446.0, "LDA": 487.6, "one-shot HSE06": 460.7}, {"member": "polar orthorhombic (Pca2₁), (111)", "note": "Its faces have over 11 μC/cm² of uncancelled charge.", "r²SCAN+rVV10": 547.2, "r²SCAN": 501.1, "PBEsol": 465.5, "LDA": 493.8, "one-shot HSE06": 484.9}, {"member": "tetragonal (P4₂/nmc), (101)", "note": "The bare film that its change counts from is only metastable, 0.09 J/m² over one that has left the phase, in r²SCAN+rVV10.", "r²SCAN+rVV10": 543.7, "r²SCAN": 504.9, "PBEsol": 458.8, "LDA": 472.2, "one-shot HSE06": 488.4}], "agreement": {"margin": 3.0, "all methods": {"on_each_member's_sign": {"agree": 4, "disagree": 0}, "on_each_pair's_order": {"agree": 3, "disagree": 2, "too_close_to_tell": 1}}, "r²SCAN against r²SCAN+rVV10": {"on_each_member's_sign": {"agree": 4, "disagree": 0}, "on_each_pair's_order": {"agree": 3, "disagree": 2, "too_close_to_tell": 1}, "mean_difference": -50.6, "mean_absolute_difference_as_percent_of_the_mean_size": 9.8, "mean_absolute_difference_in_changes_between_members_as_percent_of_their_mean_size": 21.7}, "PBEsol against r²SCAN+rVV10": {"on_each_member's_sign": {"agree": 4, "disagree": 0}, "on_each_pair's_order": {"agree": 4, "disagree": 1, "too_close_to_tell": 1}, "mean_difference": -90.0, "mean_absolute_difference_as_percent_of_the_mean_size": 17.4, "mean_absolute_difference_in_changes_between_members_as_percent_of_their_mean_size": 18.3}, "LDA against r²SCAN+rVV10": {"on_each_member's_sign": {"agree": 4, "disagree": 0}, "on_each_pair's_order": {"agree": 5, "disagree": 0, "too_close_to_tell": 1}, "mean_difference": -62.5, "mean_absolute_difference_as_percent_of_the_mean_size": 12.1, "mean_absolute_difference_in_changes_between_members_as_percent_of_their_mean_size": 16.2}, "one-shot HSE06 against r²SCAN+rVV10": {"on_each_member's_sign": {"agree": 4, "disagree": 0}, "on_each_pair's_order": {"agree": 3, "disagree": 2, "too_close_to_tell": 1}, "mean_difference": -70.7, "mean_absolute_difference_as_percent_of_the_mean_size": 13.7, "mean_absolute_difference_in_changes_between_members_as_percent_of_their_mean_size": 30.3}}}, {"quantity": "the film's gap, in eV", "methods_and_checks": ["Single points, in VASP unless another code is named, on r²SCAN+rVV10 structures that the learned potential PET-MAD searched, at 0 K with static nuclei. One-shot HSE06 is HSE06's energy and levels on r²SCAN+rVV10's orbitals, without self-consistency. The crystals' ionisation energies in HSE06, one-shot or self-consistent, against 9 from photoemission on oxides and GaN: 7% off on average (our mark is 10%), and 3 are too large in size; the changes between them are 71% off (mark 50%), and 24 of 27 go the right way. This missed our marks. A search with twice the effort, from another seed, found a lower form, by over 0.02 J/m², in 3 of 34 films with an ending or moved ions that keep their phase. The largest gain was 0.09 J/m², or 8% of their mean surface energy. The records give the forms so found, but a film with no such start may have missed as much. One-shot gaps are wider than self-consistent ones by 10% in TiO2, 32% in CeO2, and within 5% of them in our other compounds that had both."], "members": [{"member": "monoclinic (P2₁/c), (-111)", "r²SCAN+rVV10": 4.07, "one-shot HSE06": 5.58}, {"member": "monoclinic (P2₁/c), (111)", "r²SCAN+rVV10": 3.82, "one-shot HSE06": 5.19}, {"member": "polar orthorhombic (Pca2₁), (111)", "note": "Its faces have over 11 μC/cm² of uncancelled charge.", "r²SCAN+rVV10": 1.56, "one-shot HSE06": 3.05}, {"member": "tetragonal (P4₂/nmc), (101)", "note": "The bare film that its change counts from is only metastable, 0.09 J/m² over one that has left the phase, in r²SCAN+rVV10.", "r²SCAN+rVV10": 3.75, "one-shot HSE06": 5.1}], "agreement": {"margin": 0.05, "one-shot HSE06 against r²SCAN+rVV10": {"on_each_member's_sign": {"agree": 4, "disagree": 0}, "on_each_pair's_order": {"agree": 6, "disagree": 0}, "mean_difference": 1.43, "mean_absolute_difference_as_percent_of_the_mean_size": 43.3, "mean_absolute_difference_in_changes_between_members_as_percent_of_their_mean_size": 7.9}}}, {"quantity": "the crystal's ionisation energy through the film's faces, as their mean, in eV", "methods_and_checks": ["Single points, in VASP unless another code is named, on r²SCAN+rVV10 structures that the learned potential PET-MAD searched, at 0 K with static nuclei. One-shot HSE06 is HSE06's energy and levels on r²SCAN+rVV10's orbitals, without self-consistency. The crystals' ionisation energies in HSE06, one-shot or self-consistent, against 9 from photoemission on oxides and GaN: 7% off on average (our mark is 10%), and 3 are too large in size; the changes between them are 71% off (mark 50%), and 24 of 27 go the right way. This missed our marks. A search with twice the effort, from another seed, found a lower form, by over 0.02 J/m², in 3 of 34 films with an ending or moved ions that keep their phase. The largest gain was 0.09 J/m², or 8% of their mean surface energy. The records give the forms so found, but a film with no such start may have missed as much. One-shot gaps are wider than self-consistent ones by 10% in TiO2, 32% in CeO2, and within 5% of them in our other compounds that had both."], "members": [{"member": "monoclinic (P2₁/c), (-111)", "r²SCAN+rVV10": 7.47, "one-shot HSE06": 8.2}, {"member": "monoclinic (P2₁/c), (111)", "r²SCAN+rVV10": 7.59, "one-shot HSE06": 8.32}, {"member": "polar orthorhombic (Pca2₁), (111)", "note": "Its faces have over 11 μC/cm² of uncancelled charge."}, {"member": "tetragonal (P4₂/nmc), (101)", "note": "The bare film that its change counts from is only metastable, 0.09 J/m² over one that has left the phase, in r²SCAN+rVV10.", "r²SCAN+rVV10": 8.28, "one-shot HSE06": 8.98}], "agreement": {"margin": 0.05, "one-shot HSE06 against r²SCAN+rVV10": {"on_each_member's_sign": {"agree": 3, "disagree": 0}, "on_each_pair's_order": {"agree": 3, "disagree": 0}, "mean_difference": 0.72, "mean_absolute_difference_as_percent_of_the_mean_size": 9.3, "mean_absolute_difference_in_changes_between_members_as_percent_of_their_mean_size": 3.7}}}, {"quantity": "the energy of the change from the bare film, against free O2 at 0 K, in eV for each (O added as a peroxide)", "methods_and_checks": ["Single points, in VASP unless another code is named, on r²SCAN+rVV10 structures that the learned potential PET-MAD searched, at 0 K with static nuclei. One-shot HSE06 is HSE06's energy and levels on r²SCAN+rVV10's orbitals, without self-consistency. It hasn't been checked against measurements. A search with twice the effort, from another seed, found a lower form, by over 0.02 J/m², in 3 of 34 films with an ending or moved ions that keep their phase. The largest gain was 0.09 J/m², or 8% of their mean surface energy. The records give the forms so found, but a film with no such start may have missed as much."], "members": [{"member": "monoclinic (P2₁/c), (-111)", "r²SCAN+rVV10": 0.176, "r²SCAN": 0.283, "PBEsol": 0.146, "LDA": -0.179, "one-shot HSE06": 0.414}, {"member": "monoclinic (P2₁/c), (111)", "r²SCAN+rVV10": 0.23, "r²SCAN": 0.345, "PBEsol": 0.21, "LDA": -0.11, "one-shot HSE06": 0.51}, {"member": "polar orthorhombic (Pca2₁), (111)", "note": "Its faces have over 11 μC/cm² of uncancelled charge.", "r²SCAN+rVV10": 0.081, "r²SCAN": 0.184, "PBEsol": 0.068, "LDA": -0.227, "one-shot HSE06": 0.327}, {"member": "tetragonal (P4₂/nmc), (101)", "note": "The bare film that its change counts from is only metastable, 0.09 J/m² over one that has left the phase, in r²SCAN+rVV10.", "r²SCAN+rVV10": -0.185, "r²SCAN": -0.097, "PBEsol": -0.225, "LDA": -0.545, "one-shot HSE06": -0.027}], "agreement": {"margin": 0.03, "all methods": {"on_each_member's_sign": {"agree": 0, "disagree": 3, "too_close_to_tell": 1}, "on_each_pair's_order": {"agree": 6, "disagree": 0}}, "r²SCAN against r²SCAN+rVV10": {"on_each_member's_sign": {"agree": 4, "disagree": 0}, "on_each_pair's_order": {"agree": 6, "disagree": 0}, "mean_difference": 0.103, "mean_absolute_difference_as_percent_of_the_mean_size": 61.5, "mean_absolute_difference_in_changes_between_members_as_percent_of_their_mean_size": 6.3}, "PBEsol against r²SCAN+rVV10": {"on_each_member's_sign": {"agree": 4, "disagree": 0}, "on_each_pair's_order": {"agree": 6, "disagree": 0}, "mean_difference": -0.0258, "mean_absolute_difference_as_percent_of_the_mean_size": 15.3, "mean_absolute_difference_in_changes_between_members_as_percent_of_their_mean_size": 6.8}, "LDA against r²SCAN+rVV10": {"on_each_member's_sign": {"agree": 1, "disagree": 3}, "on_each_pair's_order": {"agree": 6, "disagree": 0}, "mean_difference": -0.341, "mean_absolute_difference_as_percent_of_the_mean_size": 202.8, "mean_absolute_difference_in_changes_between_members_as_percent_of_their_mean_size": 12.8}, "one-shot HSE06 against r²SCAN+rVV10": {"on_each_member's_sign": {"agree": 3, "disagree": 0, "too_close_to_tell": 1}, "on_each_pair's_order": {"agree": 6, "disagree": 0}, "mean_difference": 0.231, "mean_absolute_difference_as_percent_of_the_mean_size": 137.2, "mean_absolute_difference_in_changes_between_members_as_percent_of_their_mean_size": 27.9}}}, {"quantity": "the mean surface stress, in N/m", "methods_and_checks": ["Single points, in VASP unless another code is named, on r²SCAN+rVV10 structures that the learned potential PET-MAD searched, at 0 K with static nuclei. One-shot HSE06 is HSE06's energy and levels on r²SCAN+rVV10's orbitals, without self-consistency. It hasn't been checked against measurements. A search with twice the effort, from another seed, found a lower form, by over 0.02 J/m², in 3 of 34 films with an ending or moved ions that keep their phase. The largest gain was 0.09 J/m², or 8% of their mean surface energy. The records give the forms so found, but a film with no such start may have missed as much."], "members": [{"member": "monoclinic (P2₁/c), (-111)", "r²SCAN+rVV10": 1.49}, {"member": "monoclinic (P2₁/c), (111)", "r²SCAN+rVV10": 3.26}, {"member": "polar orthorhombic (Pca2₁), (111)", "note": "Its faces have over 11 μC/cm² of uncancelled charge."}, {"member": "tetragonal (P4₂/nmc), (101)", "note": "The bare film that its change counts from is only metastable, 0.09 J/m² over one that has left the phase, in r²SCAN+rVV10.", "r²SCAN+rVV10": 3.51}]}]}